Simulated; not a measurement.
{"series": "The residual resistivity of amorphous Ru–Al–N with Ru:Al about 3:2", "what_changes": "the share of N", "about": "These values are gathered from the members' own records, and the series may have further members that aren't given here. A pair of members is compared in the methods that have both. The methods disagree on it if two put it in opposite orders, each by more than any stated margin, and it's otherwise too close to tell if one is within that margin. Signs are counted likewise. A percentage is null where the mean size is within the margin. Agreement between methods doesn't show that they're right.", "quantities": [{"quantity": "the residual resistivity, in µΩ·cm", "methods_and_checks": ["The Kubo–Greenwood formula on plane-wave DFT in VASP, with our own extrapolation from an added scattering rate η to none, in three glasses of about 140 atoms that a learned potential quenched, with their atoms at rest after relaxations by a learned potential and then PBEsol. The cells' scatter leaves a value unsure by several per cent or more, in all the methods alike, so close members' order is unsure. We haven't tested the size of the glass's cell, or the speed of its quench. This method missed its lab check on glasses. r²SCAN (or PBEsol, for one with moments) was off by a factor of 1.5 on average, where our limit for passing is 1.35, against the measured resistivities of 14 amorphous alloys of transition metals with Si, Al or N. It was too low for 12 of them, and sevenfold too low for the richest in Si. It also put two of Ti with Si in the wrong order, among three pairs that differ only in composition. All were of two elements, only one had N, and none had Cu, Ru, Rh, Ir, B, C, O or two transition metals."], "members": [{"member": "10.0 at.% N", "r²SCAN": 206.0, "PBEsol": 194.0, "LDA": 192.0}, {"member": "25.0 at.% N", "note": "Its elements have begun to part, on the scale of the whole cell, so the value may depend on the cell's size. A relaxation stopped early, with forces of up to 0.10 eV/Å and pressures of up to 0.1 GPa.", "r²SCAN": 262.0, "PBEsol": 244.0, "LDA": 243.0}, {"member": "40.0 at.% N", "note": "Above about 300 µΩ·cm, localisation and the functionals' too small gaps matter, so the true value may be far higher. Up to 2 of a cell's light atoms ended within 1.6 Å of another, and so are bonded to each other. Its elements have begun to part, on the scale of the whole cell, so the value may depend on the cell's size.", "r²SCAN": 367.0, "PBEsol": 342.0, "LDA": 341.0}], "agreement": {"margin": 10.0, "all methods": {"on_each_member's_sign": {"agree": 3, "disagree": 0}, "on_each_pair's_order": {"agree": 3, "disagree": 0}}, "PBEsol against r²SCAN": {"on_each_member's_sign": {"agree": 3, "disagree": 0}, "on_each_pair's_order": {"agree": 3, "disagree": 0}, "mean_difference": -18.3, "mean_absolute_difference_as_percent_of_the_mean_size": 6.6, "mean_absolute_difference_in_changes_between_members_as_percent_of_their_mean_size": 8.1}, "LDA against r²SCAN": {"on_each_member's_sign": {"agree": 3, "disagree": 0}, "on_each_pair's_order": {"agree": 3, "disagree": 0}, "mean_difference": -19.7, "mean_absolute_difference_as_percent_of_the_mean_size": 7.1, "mean_absolute_difference_in_changes_between_members_as_percent_of_their_mean_size": 7.5}}}]}